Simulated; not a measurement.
{"formula": "TeSe4", "space_group": "Cc", "property": "relaxed structure and formation energy", "method": {"name": "r²SCAN+rVV10", "program": "dft", "known_error": "On layered crystals in our tests, it missed measured formation enthalpies by 0.08 eV per atom and volumes by 1.9% on average. Its competing phases and elements may have used one too. Put on one zero, their energies agreed within 0.13 meV per atom in nine of ten, but about one magnetic run in fifty ended in another state."}, "notes": ["A learned potential took the relaxation's first steps, and DFT finished it. No distortion of lower symmetry was looked for, except any that an order of spins or orbitals brings, so the crystal may be unstable against one.", "The values with spin–orbit coupling rest on a further run, with no atom moved. All the others leave it out.", "The hull is built from a list of measured and predicted phases of these elements, in the same method. Most of those were relaxed by a learned potential and then loosely by DFT, which in a few left the potential's cell as it was.", "A label such as Se1 counts that element's sites, in the structure's order.", "The formation energy is relative to trigonal Te and trigonal Se.", "Our list of phases has no other structure of this formula, so none was compared.", "Without spin–orbit coupling, a narrow gap in r²SCAN+rVV10 of a compound of Sb, Te, Hg or Tl can be too wide as well as too narrow."], "caution": "Some of these results are doubtful; see the notes after them.", "structure": {"cell": {"a": 14.878, "b": 4.822, "c": 10.174, "beta": 118.16}, "sites": [["Te", "4a", 0, 0.2116, 0], ["Se", "4a", 0.0762, 0.4433, 0.7494], ["Se", "4a", 0.1505, 0.1501, 0.6499], ["Se", "4a", 0.3561, 0.4734, 0.5494], ["Se", "4a", 0.3942, 0.305, 0.7836]], "relaxed_in": "r²SCAN+rVV10", "before_relaxation": {"source": "a calculated one from the Alexandria database", "space_group": "Cc", "cell": {"a": 15.353, "b": 5.157, "c": 10.095, "beta": 117.08}, "sites": [["Te", "4a", 0, 0.1881, 0], ["Se", "4a", 0.065, 0.4566, 0.7381], ["Se", "4a", 0.143, 0.1595, 0.6563], ["Se", "4a", 0.36, 0.4619, 0.5582], ["Se", "4a", 0.393, 0.2887, 0.7915]]}}, "values": {"formation_energy_eV_per_atom": 0.109, "energy_above_hull_meV_per_atom": 117, "cohesive_energy_eV_per_atom": 2.55, "band_gap_eV": 0.8, "gap_is_direct": false, "least_direct_gap_eV": 0.94, "density_g_per_cm3": 4.58, "volume_Å3_per_atom": 32.17, "magnetic_order": "none", "formation_energy_with_spin_orbit_eV_per_atom": 0.111, "band_gap_with_spin_orbit_eV": 0.71, "least_direct_gap_with_spin_orbit_eV": 0.8, "dimensions_of_bonding": 2, "is_polar": true, "nearest_neighbours_Å": {"Se–Se": 2.3, "Te–Se": 2.58}, "neighbours": {"Te": "4 Se at 2.58 to 2.81 Å", "Se1": "1 Se at 2.30 Å and 1 Te at 2.79 Å (Se–Se–Te 92°)", "Se2": "1 Se at 2.30 Å and 1 Te at 2.68 Å (Se–Se–Te 102°)", "Se3": "1 Se at 2.32 Å and 1 Te at 2.58 Å (Se–Se–Te 105°)", "Se4": "1 Se at 2.32 Å and 1 Te at 2.81 Å (Se–Se–Te 110°)"}, "lowest_mixture_of_other_formulas": [{"formula": "TeSe2", "space_group": "C2", "share_of_atoms": 0.6, "formation_energy_eV_per_atom": -0.014, "structure_is_from": "the Materials Project"}, {"formula": "Se", "share_of_atoms": 0.4}], "energy_above_that_mixture_meV_per_atom": 117}, "measured": ["Measured on Te0.2Se0.8 (alloy, P3121): band gap 1.53 eV (film, transmittance and reflectance).", "Measured on Se80Te20 (amorphous): optical gap 1.48 eV (film, 298 K, Tauc plot)."], "notes_on_the_results": {"notes": ["In a separate calculation of its elastic constants at 0 K, a strain lowered the structure's energy, so it came out mechanically unstable. These values are for it undistorted.", "The strongest bonds, judged by their lengths, form layers, and the shortest contact between those is Se–Se at 3.30 Å.", "No moments survive from a start with parallel spins.", "The band gap is indirect, from the zone-boundary point k = (0.5, 0.5, 0) to a point near k = (1, 0.13, 0). The least direct gap lies at a point near k = (1, 0.4, 0). Here k is in the reciprocal axes of the conventional cell."]}, "run_times": {"relaxation_and_ground_state": ["The learned potential PET-MAD, first guess at the structure, which DFT may not use (10 atoms): 15 s on 4 vCPUs (Intel Xeon).", "r²SCAN+rVV10 single point, 2 runs (10 atoms): 14 s (45 k-points) and 31 s (36 k-points, spin-polarised) on 4 vCPUs (AMD EPYC).", "r²SCAN+rVV10 relaxation, 2 runs (10 atoms): 12 s (120 k-points, 2 steps) and 31 s (60 k-points, 15 steps) on 16 vCPUs (AMD EPYC).", "r²SCAN+rVV10 single point with band energies, 2 runs (10 atoms, 81 k-points): 16 s (bands at 51 k-points) and 18 s (bands at 113 k-points) on 16 vCPUs (AMD EPYC).", "r²SCAN+rVV10+SOC single point with band energies (10 atoms, 45 k-points, bands at 15 k-points): 25 s on 16 vCPUs (AMD EPYC).", "Together these used 31 vCPU-minutes."]}}